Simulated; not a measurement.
{"series": "Added H atoms in amorphous In–Ga–Zn oxide (In:Ga:Zn = 1:4:1)", "what_changes": "the site", "about": "These values are gathered from the members' own records, and the series may have further members that aren't given here. A pair of members is compared in the methods that have both. The methods disagree on it if two put it in opposite orders, each by more than any stated margin, and it's otherwise too close to tell if one is within that margin. Signs are counted likewise. A percentage is null where the mean size is within the margin. Agreement between methods doesn't show that they're right.", "quantities": [{"quantity": "the level (+1/−1) from the conduction edge, in eV", "methods_and_checks": ["Plane-wave PAW DFT, in periodic amorphous cells of about 72 metal atoms that a learned potential quenched and r²SCAN relaxed. r²SCAN found the structures, and the hybrids are single points there. DD-PBE0 has 1/ε∞ of exact exchange, and HISS is a double range-separated hybrid. \"HSE06, relaxed\" is no single point, but has each structure converged again in HSE06. At each charge DFT relaxed starting structures about the site, and for a full shell that stayed there a learned potential proposed more. The lowest form at the site was taken, which needn't be the lowest in the cell. Where hops were searched, it then settled, step by step, into any lower minimum that it reaches with its electrons kept, either over less than 0.2 eV or, if that minimum is no hop away, by a way no higher than its lowest hop. Values are for the settled form unless they say otherwise. H was searched throughout one sphere, of radius 3.5 Å about an O, so its forms lie at different places. At +1 it's a hydroxyl. At −1 it was searched as H⁻ on metal, and separately as a hydroxyl beside two electrons that metals trap within 4.2 Å of the H, and a level takes the lower of those in each method unless it says otherwise. That second search mostly began by drawing two metals together as the O between them made way. It had no learned potential, hops or settling, so how fast its form arises is unknown, and charge 0 wasn't started from it. A formation energy has the Fermi level at the conduction edge, counts O from ½O₂ and H from ½H₂ at rest, and has Kumagai and Oba's correction for a charge's images. A level (q/q′) is the Fermi level at which those charges tie. Levels are counted from the same method's conduction edge in the perfect cell, with its atoms at rest, so a negative one is in the gap and a positive one in the band. A site that has no such form, as one that traps nothing, has no value. From each method's conduction edge, 29 levels lay on average 0.57 eV higher in r²SCAN than in the RPA with G₀W₀'s edge, and 0.40 higher in HSE06 (19 and 14% of G₀W₀'s gap). DD-PBE0's and HISS's differed from the RPA's by 2 and 5% of it (root mean squares), though their gaps are 17% wider. In a larger sample r²SCAN's offset from the RPA was about 60% greater in Ga₂O₃ than in In-rich films, and HSE06's 35% (from seven and eight levels), so both probably understate a fall in levels with Ga. Shallow forms may ionise in a larger cell, and are commonest in films with little Ga. We found no measured thermodynamic level or formation energy of this defect in an amorphous film, so those and their trends with composition are unchecked. r²SCAN and HSE06 make H a shallow donor in crystalline ZnO, In₂O₃ and β-Ga₂O₃, as H or muonium is observed to be, while DD-PBE0 and HISS put its (+1/−1) level 0.3 eV under β-Ga₂O₃'s conduction edge. In dense amorphous InGaZnO₄ each method makes the lowest H⁺ stabler than the lowest H⁻ up to the conduction edge, in all eight cells, and in HSE06 no neutral atom was stable at any of 58 sites, as measured carriers and muons imply. A hydroxyl beside two trapped electrons, which was searched after that check, is stabler than the cell's lowest H⁺ at the edge in one of them in DD-PBE0 and HISS, and in none in r²SCAN or HSE06. With no bar set, H⁻'s filled level there (at the 50 or so sites where it stood out from the valence band) was on average 27% shallower in HSE06 than a measured state that grows with H but may be OH's, and 3 to 6% deeper in HISS and DD-PBE0. Five of hydrogen's harmonic wavenumbers in crystalline ZnO and In₂O₃ were 5.3% from measured ones in r²SCAN (root mean square, with the stretches' anharmonicity taken out), which just misses our bar of 5%. HSE06's gap of amorphous InGaZnO₄ is 21% under measured ones, and DD-PBE0's and HISS's are 8 to 9% over."], "members": [{"member": "cell 1, site 108", "r²SCAN": 0.49, "HSE06": 0.23, "DD-PBE0": -0.22, "HISS": -0.03, "HSE06, relaxed": 0.18}, {"member": "cell 1, site 158", "r²SCAN": 0.5, "HSE06": 0.27, "DD-PBE0": -0.18, "HISS": 0.0, "HSE06, relaxed": 0.22}, {"member": "cell 1, site 78", "HSE06": 0.1, "DD-PBE0": -0.4, "HISS": -0.37, "HSE06, relaxed": 0.06}, {"member": "cell 1, site 95", "note": "Its trapped form is shallow in r²SCAN.", "r²SCAN": 0.59, "DD-PBE0": -0.07, "HISS": 0.14, "HSE06, relaxed": 0.33}, {"member": "cell 2, site 112", "r²SCAN": 0.48, "HSE06": 0.28, "DD-PBE0": -0.21, "HISS": -0.15, "HSE06, relaxed": 0.25}, {"member": "cell 2, site 131", "r²SCAN": 0.75, "HSE06": 0.53, "DD-PBE0": 0.09, "HISS": 0.28, "HSE06, relaxed": 0.5}, {"member": "cell 2, site 164", "r²SCAN": 0.59, "HSE06": 0.37, "DD-PBE0": -0.08, "HISS": 0.03, "HSE06, relaxed": 0.34}, {"member": "cell 2, site 75", "r²SCAN": 0.68, "HSE06": 0.45, "DD-PBE0": 0.0, "HISS": 0.2, "HSE06, relaxed": 0.42}, {"member": "cell 3, site 107", "r²SCAN": 0.78, "HSE06": 0.58, "DD-PBE0": 0.12, "HISS": 0.25, "HSE06, relaxed": 0.55}, {"member": "cell 3, site 129", "r²SCAN": 0.51, "HSE06": 0.26, "DD-PBE0": -0.21, "HISS": -0.04, "HSE06, relaxed": 0.23}, {"member": "cell 3, site 134", "note": "Its trapped form is shallow in r²SCAN.", "r²SCAN": 0.5, "HSE06": 0.26, "DD-PBE0": -0.2, "HISS": -0.03, "HSE06, relaxed": 0.22}, {"member": "cell 3, site 72", "r²SCAN": 0.49, "HSE06": 0.31, "DD-PBE0": -0.14, "HISS": 0.05, "HSE06, relaxed": 0.29}, {"member": "cell 4, site 108", "r²SCAN": 0.58, "DD-PBE0": -0.17, "HISS": -0.09, "HSE06, relaxed": 0.28}, {"member": "cell 4, site 112", "r²SCAN": 0.22, "HSE06": -0.06, "DD-PBE0": -0.53, "HISS": -0.43, "HSE06, relaxed": -0.09}, {"member": "cell 4, site 149", "r²SCAN": 0.65, "HSE06": 0.41, "DD-PBE0": -0.08, "HISS": -0.02}, {"member": "cell 4, site 159", "note": "Its trapped form is shallow in r²SCAN.", "r²SCAN": 0.78, "HSE06": 0.62, "DD-PBE0": 0.19, "HISS": 0.41, "HSE06, relaxed": 0.59}, {"member": "cell 5, site 133", "r²SCAN": 0.92, "HSE06": 0.7, "DD-PBE0": 0.24, "HISS": 0.43, "HSE06, relaxed": 0.67}, {"member": "cell 5, site 136", "r²SCAN": 0.48, "HSE06": 0.23, "DD-PBE0": -0.25, "HISS": -0.12, "HSE06, relaxed": 0.21}, {"member": "cell 5, site 144", "r²SCAN": 0.43, "HSE06": 0.23, "DD-PBE0": -0.22, "HISS": -0.02, "HSE06, relaxed": 0.2}, {"member": "cell 5, site 85", "r²SCAN": 0.65, "HSE06": 0.42, "DD-PBE0": -0.03, "HISS": 0.19}, {"member": "cell 6, site 126", "r²SCAN": 0.44, "HSE06": 0.24, "DD-PBE0": -0.19, "HISS": 0.02}, {"member": "cell 6, site 131", "r²SCAN": -0.05, "HSE06": -0.3, "DD-PBE0": -0.78, "HISS": -0.63, "HSE06, relaxed": -0.33}, {"member": "cell 6, site 136", "r²SCAN": 0.43, "HSE06": 0.17, "DD-PBE0": -0.29, "HISS": -0.11, "HSE06, relaxed": 0.13}, {"member": "cell 6, site 145", "r²SCAN": 0.46, "HSE06": 0.25, "DD-PBE0": -0.2, "HISS": 0.01, "HSE06, relaxed": 0.22}, {"member": "cell 7, site 128", "r²SCAN": 0.37, "HSE06": 0.14, "DD-PBE0": -0.35, "HISS": -0.29, "HSE06, relaxed": 0.11}, {"member": "cell 7, site 161", "note": "Its trapped form is shallow in r²SCAN.", "r²SCAN": 0.62, "HSE06": 0.42, "DD-PBE0": -0.05, "HISS": 0.08, "HSE06, relaxed": 0.38}, {"member": "cell 7, site 170", "r²SCAN": 0.67, "HSE06": 0.51, "DD-PBE0": 0.05, "HISS": 0.17, "HSE06, relaxed": 0.49}, {"member": "cell 7, site 89", "r²SCAN": 0.62, "HSE06": 0.44, "DD-PBE0": -0.01, "HISS": 0.2, "HSE06, relaxed": 0.42}, {"member": "cell 8, site 169", "r²SCAN": 0.74, "HSE06": 0.6, "DD-PBE0": 0.15, "HISS": 0.3, "HSE06, relaxed": 0.56}, {"member": "cell 8, site 73", "r²SCAN": 0.71, "HSE06": 0.58, "DD-PBE0": 0.13, "HISS": 0.31, "HSE06, relaxed": 0.55}, {"member": "cell 8, site 82", "r²SCAN": 0.77, "HSE06": 0.54, "DD-PBE0": 0.06, "HISS": 0.16, "HSE06, relaxed": 0.52}, {"member": "cell 8, site 91", "r²SCAN": 0.51, "HSE06": 0.29, "DD-PBE0": -0.2, "HISS": -0.15, "HSE06, relaxed": 0.26}]}, {"quantity": "the level (+1/−1) from the conduction edge once each charge has made the most downhill of its lowest few hops, if any, in eV", "methods_and_checks": ["Plane-wave PAW DFT, in periodic amorphous cells of about 72 metal atoms that a learned potential quenched and r²SCAN relaxed. r²SCAN found the structures, and the hybrids are single points there. DD-PBE0 has 1/ε∞ of exact exchange, and HISS is a double range-separated hybrid. \"HSE06, relaxed\" is no single point, but has each structure converged again in HSE06. At each charge DFT relaxed starting structures about the site, and for a full shell that stayed there a learned potential proposed more. The lowest form at the site was taken, which needn't be the lowest in the cell. Where hops were searched, it then settled, step by step, into any lower minimum that it reaches with its electrons kept, either over less than 0.2 eV or, if that minimum is no hop away, by a way no higher than its lowest hop. Values are for the settled form unless they say otherwise. H was searched throughout one sphere, of radius 3.5 Å about an O, so its forms lie at different places. At +1 it's a hydroxyl. At −1 it was searched as H⁻ on metal, and separately as a hydroxyl beside two electrons that metals trap within 4.2 Å of the H, and a level takes the lower of those in each method unless it says otherwise. That second search mostly began by drawing two metals together as the O between them made way. It had no learned potential, hops or settling, so how fast its form arises is unknown, and charge 0 wasn't started from it. A formation energy has the Fermi level at the conduction edge, counts O from ½O₂ and H from ½H₂ at rest, and has Kumagai and Oba's correction for a charge's images. A level (q/q′) is the Fermi level at which those charges tie. Levels are counted from the same method's conduction edge in the perfect cell, with its atoms at rest, so a negative one is in the gap and a positive one in the band. A site that has no such form, as one that traps nothing, has no value. From each method's conduction edge, 29 levels lay on average 0.57 eV higher in r²SCAN than in the RPA with G₀W₀'s edge, and 0.40 higher in HSE06 (19 and 14% of G₀W₀'s gap). DD-PBE0's and HISS's differed from the RPA's by 2 and 5% of it (root mean squares), though their gaps are 17% wider. In a larger sample r²SCAN's offset from the RPA was about 60% greater in Ga₂O₃ than in In-rich films, and HSE06's 35% (from seven and eight levels), so both probably understate a fall in levels with Ga. Shallow forms may ionise in a larger cell, and are commonest in films with little Ga. We found no measured thermodynamic level or formation energy of this defect in an amorphous film, so those and their trends with composition are unchecked. r²SCAN and HSE06 make H a shallow donor in crystalline ZnO, In₂O₃ and β-Ga₂O₃, as H or muonium is observed to be, while DD-PBE0 and HISS put its (+1/−1) level 0.3 eV under β-Ga₂O₃'s conduction edge. In dense amorphous InGaZnO₄ each method makes the lowest H⁺ stabler than the lowest H⁻ up to the conduction edge, in all eight cells, and in HSE06 no neutral atom was stable at any of 58 sites, as measured carriers and muons imply. A hydroxyl beside two trapped electrons, which was searched after that check, is stabler than the cell's lowest H⁺ at the edge in one of them in DD-PBE0 and HISS, and in none in r²SCAN or HSE06. With no bar set, H⁻'s filled level there (at the 50 or so sites where it stood out from the valence band) was on average 27% shallower in HSE06 than a measured state that grows with H but may be OH's, and 3 to 6% deeper in HISS and DD-PBE0. Five of hydrogen's harmonic wavenumbers in crystalline ZnO and In₂O₃ were 5.3% from measured ones in r²SCAN (root mean square, with the stretches' anharmonicity taken out), which just misses our bar of 5%. HSE06's gap of amorphous InGaZnO₄ is 21% under measured ones, and DD-PBE0's and HISS's are 8 to 9% over."], "members": [{"member": "cell 1, site 108", "r²SCAN": 0.49, "HSE06": 0.23, "DD-PBE0": -0.22, "HISS": -0.03, "HSE06, relaxed": 0.18}, {"member": "cell 1, site 158", "r²SCAN": 0.5, "HSE06": 0.27, "DD-PBE0": -0.18, "HISS": 0.0, "HSE06, relaxed": 0.22}, {"member": "cell 1, site 78", "HSE06": 0.1, "DD-PBE0": -0.4, "HISS": -0.37, "HSE06, relaxed": 0.06}, {"member": "cell 1, site 95", "note": "Its trapped form is shallow in r²SCAN.", "r²SCAN": 0.59, "DD-PBE0": -0.07, "HISS": 0.14, "HSE06, relaxed": 0.33}, {"member": "cell 2, site 112", "r²SCAN": 0.48, "HSE06": 0.28, "DD-PBE0": -0.21, "HISS": -0.15, "HSE06, relaxed": 0.25}, {"member": "cell 2, site 131", "r²SCAN": 0.75, "HSE06": 0.53, "DD-PBE0": 0.09, "HISS": 0.28, "HSE06, relaxed": 0.5}, {"member": "cell 2, site 164", "r²SCAN": 0.59, "HSE06": 0.37, "DD-PBE0": -0.08, "HISS": 0.03, "HSE06, relaxed": 0.34}, {"member": "cell 2, site 75", "r²SCAN": 0.68, "HSE06": 0.45, "DD-PBE0": 0.0, "HISS": 0.2, "HSE06, relaxed": 0.42}, {"member": "cell 3, site 107", "r²SCAN": 0.78, "HSE06": 0.58, "DD-PBE0": 0.12, "HISS": 0.25, "HSE06, relaxed": 0.55}, {"member": "cell 3, site 129", "r²SCAN": 0.51, "HSE06": 0.26, "DD-PBE0": -0.21, "HISS": -0.04, "HSE06, relaxed": 0.23}, {"member": "cell 3, site 134", "note": "Its trapped form is shallow in r²SCAN.", "r²SCAN": 0.5, "HSE06": 0.26, "DD-PBE0": -0.2, "HISS": -0.03, "HSE06, relaxed": 0.22}, {"member": "cell 3, site 72", "r²SCAN": 0.49, "HSE06": 0.31, "DD-PBE0": -0.14, "HISS": 0.05, "HSE06, relaxed": 0.29}, {"member": "cell 4, site 108", "r²SCAN": 0.67, "HSE06": 0.46, "DD-PBE0": -0.02, "HISS": 0.1, "HSE06, relaxed": 0.41}, {"member": "cell 4, site 112", "r²SCAN": 0.22, "HSE06": -0.06, "DD-PBE0": -0.53, "HISS": -0.43, "HSE06, relaxed": -0.09}, {"member": "cell 4, site 149", "r²SCAN": 0.65, "HSE06": 0.41, "DD-PBE0": -0.08, "HISS": -0.02}, {"member": "cell 4, site 159", "note": "Its trapped form is shallow in r²SCAN.", "r²SCAN": 0.78, "HSE06": 0.62, "DD-PBE0": 0.19, "HISS": 0.41, "HSE06, relaxed": 0.59}, {"member": "cell 5, site 133", "r²SCAN": 0.92, "HSE06": 0.7, "DD-PBE0": 0.24, "HISS": 0.43, "HSE06, relaxed": 0.67}, {"member": "cell 5, site 136", "r²SCAN": 0.48, "HSE06": 0.23, "DD-PBE0": -0.25, "HISS": -0.12, "HSE06, relaxed": 0.21}, {"member": "cell 5, site 144", "r²SCAN": 0.43, "HSE06": 0.23, "DD-PBE0": -0.22, "HISS": -0.02, "HSE06, relaxed": 0.2}, {"member": "cell 5, site 85", "r²SCAN": 0.65, "HSE06": 0.42, "DD-PBE0": -0.03, "HISS": 0.19}, {"member": "cell 6, site 126", "r²SCAN": 0.21, "HSE06": 0.02, "DD-PBE0": -0.45, "HISS": -0.31, "HSE06, relaxed": -0.01}, {"member": "cell 6, site 131", "r²SCAN": 0.22, "HSE06": -0.04, "DD-PBE0": -0.51, "HSE06, relaxed": -0.07}, {"member": "cell 6, site 136", "r²SCAN": 0.55, "HSE06": 0.33, "DD-PBE0": -0.12, "HISS": 0.08, "HSE06, relaxed": 0.3}, {"member": "cell 6, site 145", "r²SCAN": 0.46, "HSE06": 0.25, "DD-PBE0": -0.2, "HISS": 0.01, "HSE06, relaxed": 0.22}, {"member": "cell 7, site 128", "r²SCAN": 0.37, "HSE06": 0.14, "DD-PBE0": -0.35, "HISS": -0.29, "HSE06, relaxed": 0.11}, {"member": "cell 7, site 161", "note": "Its trapped form is shallow in r²SCAN.", "r²SCAN": 0.62, "HSE06": 0.42, "DD-PBE0": -0.05, "HISS": 0.08, "HSE06, relaxed": 0.38}, {"member": "cell 7, site 170", "r²SCAN": 0.67, "HSE06": 0.51, "DD-PBE0": 0.05, "HISS": 0.17, "HSE06, relaxed": 0.49}, {"member": "cell 7, site 89", "r²SCAN": 0.62, "HSE06": 0.44, "DD-PBE0": -0.01, "HISS": 0.2, "HSE06, relaxed": 0.42}, {"member": "cell 8, site 169", "r²SCAN": 0.74, "HSE06": 0.6, "DD-PBE0": 0.15, "HISS": 0.3, "HSE06, relaxed": 0.56}, {"member": "cell 8, site 73", "r²SCAN": 0.71, "HSE06": 0.58, "DD-PBE0": 0.13, "HISS": 0.31, "HSE06, relaxed": 0.55}, {"member": "cell 8, site 82", "r²SCAN": 0.77, "HSE06": 0.54, "DD-PBE0": 0.06, "HISS": 0.16, "HSE06, relaxed": 0.52}, {"member": "cell 8, site 91", "r²SCAN": 0.51, "HSE06": 0.29, "DD-PBE0": -0.2, "HISS": -0.15, "HSE06, relaxed": 0.26}]}, {"quantity": "the formation energy at charge +1, in eV", "methods_and_checks": ["Plane-wave PAW DFT, in periodic amorphous cells of about 72 metal atoms that a learned potential quenched and r²SCAN relaxed. r²SCAN found the structures, and the hybrids are single points there. DD-PBE0 has 1/ε∞ of exact exchange, and HISS is a double range-separated hybrid. \"HSE06, relaxed\" is no single point, but has each structure converged again in HSE06. At each charge DFT relaxed starting structures about the site, and for a full shell that stayed there a learned potential proposed more. The lowest form at the site was taken, which needn't be the lowest in the cell. Where hops were searched, it then settled, step by step, into any lower minimum that it reaches with its electrons kept, either over less than 0.2 eV or, if that minimum is no hop away, by a way no higher than its lowest hop. Values are for the settled form unless they say otherwise. H was searched throughout one sphere, of radius 3.5 Å about an O, so its forms lie at different places. At +1 it's a hydroxyl. At −1 it was searched as H⁻ on metal, and separately as a hydroxyl beside two electrons that metals trap within 4.2 Å of the H, and a level takes the lower of those in each method unless it says otherwise. That second search mostly began by drawing two metals together as the O between them made way. It had no learned potential, hops or settling, so how fast its form arises is unknown, and charge 0 wasn't started from it. A formation energy has the Fermi level at the conduction edge, counts O from ½O₂ and H from ½H₂ at rest, and has Kumagai and Oba's correction for a charge's images. A level (q/q′) is the Fermi level at which those charges tie. Levels are counted from the same method's conduction edge in the perfect cell, with its atoms at rest, so a negative one is in the gap and a positive one in the band. A site that has no such form, as one that traps nothing, has no value. From each method's conduction edge, 29 levels lay on average 0.57 eV higher in r²SCAN than in the RPA with G₀W₀'s edge, and 0.40 higher in HSE06 (19 and 14% of G₀W₀'s gap). DD-PBE0's and HISS's differed from the RPA's by 2 and 5% of it (root mean squares), though their gaps are 17% wider. In a larger sample r²SCAN's offset from the RPA was about 60% greater in Ga₂O₃ than in In-rich films, and HSE06's 35% (from seven and eight levels), so both probably understate a fall in levels with Ga. Shallow forms may ionise in a larger cell, and are commonest in films with little Ga. We found no measured thermodynamic level or formation energy of this defect in an amorphous film, so those and their trends with composition are unchecked. r²SCAN and HSE06 make H a shallow donor in crystalline ZnO, In₂O₃ and β-Ga₂O₃, as H or muonium is observed to be, while DD-PBE0 and HISS put its (+1/−1) level 0.3 eV under β-Ga₂O₃'s conduction edge. In dense amorphous InGaZnO₄ each method makes the lowest H⁺ stabler than the lowest H⁻ up to the conduction edge, in all eight cells, and in HSE06 no neutral atom was stable at any of 58 sites, as measured carriers and muons imply. A hydroxyl beside two trapped electrons, which was searched after that check, is stabler than the cell's lowest H⁺ at the edge in one of them in DD-PBE0 and HISS, and in none in r²SCAN or HSE06. With no bar set, H⁻'s filled level there (at the 50 or so sites where it stood out from the valence band) was on average 27% shallower in HSE06 than a measured state that grows with H but may be OH's, and 3 to 6% deeper in HISS and DD-PBE0. Five of hydrogen's harmonic wavenumbers in crystalline ZnO and In₂O₃ were 5.3% from measured ones in r²SCAN (root mean square, with the stretches' anharmonicity taken out), which just misses our bar of 5%. HSE06's gap of amorphous InGaZnO₄ is 21% under measured ones, and DD-PBE0's and HISS's are 8 to 9% over."], "members": [{"member": "cell 1, site 108", "note": "Its own metals are InGa.", "r²SCAN": -0.65, "HSE06": -0.45, "DD-PBE0": 0.0, "HISS": -0.18, "HSE06, relaxed": -0.4}, {"member": "cell 1, site 158", "note": "Its own metals are Ga2.", "r²SCAN": -0.54, "DD-PBE0": 0.14, "HISS": 0.01, "HSE06, relaxed": -0.28}, {"member": "cell 1, site 78", "note": "Its own metals are GaZn.", "r²SCAN": -0.45, "HSE06": -0.24, "DD-PBE0": 0.24, "HISS": 0.16, "HSE06, relaxed": -0.21}, {"member": "cell 1, site 95", "note": "Its own metals are InGa.", "r²SCAN": -0.73, "HSE06": -0.62, "DD-PBE0": -0.16, "HSE06, relaxed": -0.57}, {"member": "cell 2, site 112", "note": "Its own metals are GaZn.", "r²SCAN": -0.41, "HSE06": -0.22, "DD-PBE0": 0.24, "HISS": 0.12, "HSE06, relaxed": -0.18}, {"member": "cell 2, site 131", "note": "Its own metals are InGa.", "r²SCAN": -0.71, "HSE06": -0.54, "DD-PBE0": -0.09, "HISS": -0.26, "HSE06, relaxed": -0.5}, {"member": "cell 2, site 164", "note": "Its own metals are InGa2.", "HSE06": -0.16, "DD-PBE0": 0.3, "HISS": 0.17, "HSE06, relaxed": -0.13}, {"member": "cell 2, site 75", "note": "Its own metals are In2.", "r²SCAN": -0.67, "HSE06": -0.49, "DD-PBE0": -0.03, "HISS": -0.2, "HSE06, relaxed": -0.46}, {"member": "cell 3, site 107", "note": "Its own metals are InGa2.", "r²SCAN": -0.22, "HSE06": 0.0, "DD-PBE0": 0.47, "HISS": 0.4, "HSE06, relaxed": 0.02}, {"member": "cell 3, site 129", "note": "Its own metals are Ga2.", "r²SCAN": -0.65, "DD-PBE0": 0.14, "HISS": 0.12, "HSE06, relaxed": -0.34}, {"member": "cell 3, site 134", "note": "Its own metals are GaZn.", "r²SCAN": -0.28, "HSE06": -0.09, "DD-PBE0": 0.37, "HISS": 0.25, "HSE06, relaxed": -0.07}, {"member": "cell 3, site 72", "note": "Its own metals are In2Ga.", "r²SCAN": -0.33, "HSE06": -0.08, "DD-PBE0": 0.4, "HISS": 0.3, "HSE06, relaxed": -0.06}, {"member": "cell 4, site 108", "note": "Its own metals are Ga2.", "r²SCAN": -0.26, "HSE06": -0.01, "DD-PBE0": 0.48, "HISS": 0.43, "HSE06, relaxed": 0.02}, {"member": "cell 4, site 112", "note": "Its own metals are In2Zn.", "r²SCAN": -0.37, "HSE06": -0.15, "HISS": 0.24, "HSE06, relaxed": -0.13}, {"member": "cell 4, site 149", "note": "Its own metals are Ga2.", "r²SCAN": -0.17, "HSE06": 0.06, "DD-PBE0": 0.53, "HISS": 0.44, "HSE06, relaxed": 0.09}, {"member": "cell 4, site 159", "note": "Its own metals are In2.", "r²SCAN": -0.68, "HSE06": -0.55, "DD-PBE0": -0.11, "HISS": -0.3, "HSE06, relaxed": -0.55}, {"member": "cell 5, site 133", "note": "Its own metals are GaZn.", "r²SCAN": -1.08, "HSE06": -0.92, "DD-PBE0": -0.47, "HISS": -0.64, "HSE06, relaxed": -0.9}, {"member": "cell 5, site 136", "note": "Its own metals are GaZn.", "r²SCAN": -0.59, "HSE06": -0.4, "DD-PBE0": 0.06, "HISS": -0.07, "HSE06, relaxed": -0.38}, {"member": "cell 5, site 144", "note": "Its own metals are InGaZn.", "HSE06": -0.15, "DD-PBE0": 0.31, "HISS": 0.18, "HSE06, relaxed": -0.12}, {"member": "cell 5, site 85", "note": "Its own metals are InGa.", "r²SCAN": -0.88, "HSE06": -0.74, "HISS": -0.54, "HSE06, relaxed": -0.71}, {"member": "cell 6, site 126", "note": "Its own metals are InGa2.", "r²SCAN": -0.2, "HSE06": 0.0, "DD-PBE0": 0.45, "HISS": 0.27, "HSE06, relaxed": 0.04}, {"member": "cell 6, site 131", "note": "Its own metals are InGaZn.", "r²SCAN": -0.08, "HSE06": 0.12, "DD-PBE0": 0.57, "HISS": 0.4, "HSE06, relaxed": 0.15}, {"member": "cell 6, site 136", "note": "Its own metals are InGa.", "r²SCAN": -0.31, "HSE06": 0.06, "DD-PBE0": 0.55, "HISS": 0.48, "HSE06, relaxed": 0.09}, {"member": "cell 6, site 145", "note": "Its own metals are InGaZn.", "r²SCAN": -0.93, "HSE06": -0.68, "DD-PBE0": -0.21, "HSE06, relaxed": -0.65}, {"member": "cell 7, site 128", "note": "Its own metals are Ga2.", "r²SCAN": -0.38, "HSE06": -0.19, "DD-PBE0": 0.24, "HISS": 0.1, "HSE06, relaxed": -0.17}, {"member": "cell 7, site 161", "note": "Its own metals are GaZn2.", "r²SCAN": -0.34, "HSE06": -0.15, "DD-PBE0": 0.33, "HISS": 0.24, "HSE06, relaxed": -0.12}, {"member": "cell 7, site 170", "note": "Its own metals are InGa.", "r²SCAN": -0.83, "HSE06": -0.68, "DD-PBE0": -0.25, "HISS": -0.47, "HSE06, relaxed": -0.66}, {"member": "cell 7, site 89", "note": "Its own metals are InGaZn.", "r²SCAN": -0.47, "HSE06": -0.26, "DD-PBE0": 0.22, "HISS": 0.09, "HSE06, relaxed": -0.26}, {"member": "cell 8, site 169", "note": "Its own metals are InZn.", "r²SCAN": -0.45, "HSE06": -0.23, "DD-PBE0": 0.25, "HISS": 0.19, "HSE06, relaxed": -0.19}, {"member": "cell 8, site 73", "note": "Its own metals are GaZn.", "r²SCAN": -0.91, "HSE06": -0.72, "DD-PBE0": -0.27, "HISS": -0.45, "HSE06, relaxed": -0.67}, {"member": "cell 8, site 82", "note": "Its own metals are Ga2.", "r²SCAN": -0.63, "HSE06": -0.45, "DD-PBE0": 0.02, "HISS": -0.04, "HSE06, relaxed": -0.42}, {"member": "cell 8, site 91", "note": "Its own metals are Ga2.", "r²SCAN": -0.38, "HSE06": -0.16, "DD-PBE0": 0.3, "HISS": 0.18, "HSE06, relaxed": -0.12}]}, {"quantity": "the formation energy at charge −1, in eV", "methods_and_checks": ["Plane-wave PAW DFT, in periodic amorphous cells of about 72 metal atoms that a learned potential quenched and r²SCAN relaxed. r²SCAN found the structures, and the hybrids are single points there. DD-PBE0 has 1/ε∞ of exact exchange, and HISS is a double range-separated hybrid. \"HSE06, relaxed\" is no single point, but has each structure converged again in HSE06. At each charge DFT relaxed starting structures about the site, and for a full shell that stayed there a learned potential proposed more. The lowest form at the site was taken, which needn't be the lowest in the cell. Where hops were searched, it then settled, step by step, into any lower minimum that it reaches with its electrons kept, either over less than 0.2 eV or, if that minimum is no hop away, by a way no higher than its lowest hop. Values are for the settled form unless they say otherwise. H was searched throughout one sphere, of radius 3.5 Å about an O, so its forms lie at different places. At +1 it's a hydroxyl. At −1 it was searched as H⁻ on metal, and separately as a hydroxyl beside two electrons that metals trap within 4.2 Å of the H, and a level takes the lower of those in each method unless it says otherwise. That second search mostly began by drawing two metals together as the O between them made way. It had no learned potential, hops or settling, so how fast its form arises is unknown, and charge 0 wasn't started from it. A formation energy has the Fermi level at the conduction edge, counts O from ½O₂ and H from ½H₂ at rest, and has Kumagai and Oba's correction for a charge's images. A level (q/q′) is the Fermi level at which those charges tie. Levels are counted from the same method's conduction edge in the perfect cell, with its atoms at rest, so a negative one is in the gap and a positive one in the band. A site that has no such form, as one that traps nothing, has no value. From each method's conduction edge, 29 levels lay on average 0.57 eV higher in r²SCAN than in the RPA with G₀W₀'s edge, and 0.40 higher in HSE06 (19 and 14% of G₀W₀'s gap). DD-PBE0's and HISS's differed from the RPA's by 2 and 5% of it (root mean squares), though their gaps are 17% wider. In a larger sample r²SCAN's offset from the RPA was about 60% greater in Ga₂O₃ than in In-rich films, and HSE06's 35% (from seven and eight levels), so both probably understate a fall in levels with Ga. Shallow forms may ionise in a larger cell, and are commonest in films with little Ga. We found no measured thermodynamic level or formation energy of this defect in an amorphous film, so those and their trends with composition are unchecked. r²SCAN and HSE06 make H a shallow donor in crystalline ZnO, In₂O₃ and β-Ga₂O₃, as H or muonium is observed to be, while DD-PBE0 and HISS put its (+1/−1) level 0.3 eV under β-Ga₂O₃'s conduction edge. In dense amorphous InGaZnO₄ each method makes the lowest H⁺ stabler than the lowest H⁻ up to the conduction edge, in all eight cells, and in HSE06 no neutral atom was stable at any of 58 sites, as measured carriers and muons imply. A hydroxyl beside two trapped electrons, which was searched after that check, is stabler than the cell's lowest H⁺ at the edge in one of them in DD-PBE0 and HISS, and in none in r²SCAN or HSE06. With no bar set, H⁻'s filled level there (at the 50 or so sites where it stood out from the valence band) was on average 27% shallower in HSE06 than a measured state that grows with H but may be OH's, and 3 to 6% deeper in HISS and DD-PBE0. Five of hydrogen's harmonic wavenumbers in crystalline ZnO and In₂O₃ were 5.3% from measured ones in r²SCAN (root mean square, with the stretches' anharmonicity taken out), which just misses our bar of 5%. HSE06's gap of amorphous InGaZnO₄ is 21% under measured ones, and DD-PBE0's and HISS's are 8 to 9% over."], "members": [{"member": "cell 1, site 108", "r²SCAN": 0.33, "HSE06": 0.01, "DD-PBE0": -0.45, "HISS": -0.23, "HSE06, relaxed": -0.03}, {"member": "cell 1, site 158", "r²SCAN": 0.46, "HSE06": 0.21, "DD-PBE0": -0.22, "HISS": 0.01, "HSE06, relaxed": 0.17}, {"member": "cell 1, site 78", "r²SCAN": 0.19, "HSE06": -0.03, "DD-PBE0": -0.56, "HISS": -0.57, "HSE06, relaxed": -0.08}, {"member": "cell 1, site 95", "note": "Its trapped form is shallow in r²SCAN.", "r²SCAN": 0.44, "HSE06": 0.16, "DD-PBE0": -0.31, "HISS": -0.11, "HSE06, relaxed": 0.09}, {"member": "cell 2, site 112", "r²SCAN": 0.55, "HSE06": 0.34, "DD-PBE0": -0.17, "HISS": -0.19, "HSE06, relaxed": 0.31}, {"member": "cell 2, site 131", "r²SCAN": 0.79, "HSE06": 0.53, "DD-PBE0": 0.08, "HISS": 0.3, "HSE06, relaxed": 0.5}, {"member": "cell 2, site 164", "r²SCAN": 0.81, "HSE06": 0.58, "DD-PBE0": 0.15, "HISS": 0.24, "HSE06, relaxed": 0.55}, {"member": "cell 2, site 75", "r²SCAN": 0.7, "HSE06": 0.42, "DD-PBE0": -0.04, "HISS": 0.2, "HSE06, relaxed": 0.38}, {"member": "cell 3, site 107", "r²SCAN": 1.35, "HSE06": 1.15, "DD-PBE0": 0.71, "HISS": 0.91, "HSE06, relaxed": 1.12}, {"member": "cell 3, site 129", "r²SCAN": 0.37, "HSE06": 0.15, "DD-PBE0": -0.27, "HISS": 0.04, "HSE06, relaxed": 0.13}, {"member": "cell 3, site 134", "note": "Its trapped form is shallow in r²SCAN.", "r²SCAN": 0.72, "HSE06": 0.42, "DD-PBE0": -0.04, "HISS": 0.19, "HSE06, relaxed": 0.38}, {"member": "cell 3, site 72", "r²SCAN": 0.65, "HSE06": 0.53, "DD-PBE0": 0.12, "HISS": 0.4, "HSE06, relaxed": 0.52}, {"member": "cell 4, site 108", "r²SCAN": 0.89, "HSE06": 0.63, "DD-PBE0": 0.14, "HISS": 0.25, "HSE06, relaxed": 0.57}, {"member": "cell 4, site 112", "r²SCAN": 0.07, "HSE06": -0.27, "DD-PBE0": -0.75, "HISS": -0.63, "HSE06, relaxed": -0.31}, {"member": "cell 4, site 149", "r²SCAN": 1.14, "HSE06": 0.89, "DD-PBE0": 0.37, "HISS": 0.4, "HSE06, relaxed": 0.87}, {"member": "cell 4, site 159", "note": "Its trapped form is shallow in r²SCAN.", "r²SCAN": 0.88, "HSE06": 0.68, "DD-PBE0": 0.28, "HISS": 0.53, "HSE06, relaxed": 0.64}, {"member": "cell 5, site 133", "r²SCAN": 0.75, "HSE06": 0.47, "DD-PBE0": 0.02, "HISS": 0.23, "HSE06, relaxed": 0.44}, {"member": "cell 5, site 136", "r²SCAN": 0.38, "HSE06": 0.06, "DD-PBE0": -0.44, "HISS": -0.31, "HSE06, relaxed": 0.03}, {"member": "cell 5, site 144", "r²SCAN": 0.5, "DD-PBE0": -0.12, "HISS": 0.14, "HSE06, relaxed": 0.28}, {"member": "cell 5, site 85", "r²SCAN": 0.42, "HSE06": 0.11, "DD-PBE0": -0.38, "HISS": -0.16, "HSE06, relaxed": 0.07}, {"member": "cell 6, site 126", "r²SCAN": 0.67, "HSE06": 0.49, "DD-PBE0": 0.06, "HISS": 0.3}, {"member": "cell 6, site 131", "r²SCAN": -0.18, "HSE06": -0.48, "DD-PBE0": -0.98, "HISS": -0.86, "HSE06, relaxed": -0.5}, {"member": "cell 6, site 136", "r²SCAN": 0.56, "DD-PBE0": -0.03, "HISS": 0.25, "HSE06, relaxed": 0.35}, {"member": "cell 6, site 145", "r²SCAN": -0.01, "HSE06": -0.18, "DD-PBE0": -0.61, "HISS": -0.29, "HSE06, relaxed": -0.21}, {"member": "cell 7, site 128", "r²SCAN": 0.35, "HSE06": 0.09, "DD-PBE0": -0.45, "HISS": -0.48, "HSE06, relaxed": 0.05}, {"member": "cell 7, site 161", "note": "Its trapped form is shallow in r²SCAN.", "r²SCAN": 0.9, "HSE06": 0.69, "DD-PBE0": 0.23, "HSE06, relaxed": 0.64}, {"member": "cell 7, site 170", "r²SCAN": 0.51, "HSE06": 0.34, "DD-PBE0": -0.16, "HISS": -0.13, "HSE06, relaxed": 0.31}, {"member": "cell 7, site 89", "r²SCAN": 0.77, "HSE06": 0.62, "DD-PBE0": 0.2, "HISS": 0.49, "HSE06, relaxed": 0.58}, {"member": "cell 8, site 169", "r²SCAN": 1.02, "HSE06": 0.97, "DD-PBE0": 0.55, "HISS": 0.78, "HSE06, relaxed": 0.94}, {"member": "cell 8, site 73", "r²SCAN": 0.5, "HSE06": 0.44, "DD-PBE0": -0.01, "HISS": 0.17, "HSE06, relaxed": 0.42}, {"member": "cell 8, site 82", "r²SCAN": 0.91, "HSE06": 0.63, "DD-PBE0": 0.14, "HISS": 0.28, "HSE06, relaxed": 0.61}, {"member": "cell 8, site 91", "r²SCAN": 0.64, "HSE06": 0.41, "DD-PBE0": -0.11, "HISS": -0.12, "HSE06, relaxed": 0.4}]}, {"quantity": "the level (+1/−1) from the conduction edge with H⁻ alone at −1, in eV", "methods_and_checks": ["Plane-wave PAW DFT, in periodic amorphous cells of about 72 metal atoms that a learned potential quenched and r²SCAN relaxed. r²SCAN found the structures, and the hybrids are single points there. DD-PBE0 has 1/ε∞ of exact exchange, and HISS is a double range-separated hybrid. \"HSE06, relaxed\" is no single point, but has each structure converged again in HSE06. At each charge DFT relaxed starting structures about the site, and for a full shell that stayed there a learned potential proposed more. The lowest form at the site was taken, which needn't be the lowest in the cell. Where hops were searched, it then settled, step by step, into any lower minimum that it reaches with its electrons kept, either over less than 0.2 eV or, if that minimum is no hop away, by a way no higher than its lowest hop. Values are for the settled form unless they say otherwise. H was searched throughout one sphere, of radius 3.5 Å about an O, so its forms lie at different places. At +1 it's a hydroxyl. At −1 it was searched as H⁻ on metal, and separately as a hydroxyl beside two electrons that metals trap within 4.2 Å of the H, and a level takes the lower of those in each method unless it says otherwise. That second search mostly began by drawing two metals together as the O between them made way. It had no learned potential, hops or settling, so how fast its form arises is unknown, and charge 0 wasn't started from it. A formation energy has the Fermi level at the conduction edge, counts O from ½O₂ and H from ½H₂ at rest, and has Kumagai and Oba's correction for a charge's images. A level (q/q′) is the Fermi level at which those charges tie. Levels are counted from the same method's conduction edge in the perfect cell, with its atoms at rest, so a negative one is in the gap and a positive one in the band. A site that has no such form, as one that traps nothing, has no value. From each method's conduction edge, 29 levels lay on average 0.57 eV higher in r²SCAN than in the RPA with G₀W₀'s edge, and 0.40 higher in HSE06 (19 and 14% of G₀W₀'s gap). DD-PBE0's and HISS's differed from the RPA's by 2 and 5% of it (root mean squares), though their gaps are 17% wider. In a larger sample r²SCAN's offset from the RPA was about 60% greater in Ga₂O₃ than in In-rich films, and HSE06's 35% (from seven and eight levels), so both probably understate a fall in levels with Ga. Shallow forms may ionise in a larger cell, and are commonest in films with little Ga. We found no measured thermodynamic level or formation energy of this defect in an amorphous film, so those and their trends with composition are unchecked. r²SCAN and HSE06 make H a shallow donor in crystalline ZnO, In₂O₃ and β-Ga₂O₃, as H or muonium is observed to be, while DD-PBE0 and HISS put its (+1/−1) level 0.3 eV under β-Ga₂O₃'s conduction edge. In dense amorphous InGaZnO₄ each method makes the lowest H⁺ stabler than the lowest H⁻ up to the conduction edge, in all eight cells, and in HSE06 no neutral atom was stable at any of 58 sites, as measured carriers and muons imply. A hydroxyl beside two trapped electrons, which was searched after that check, is stabler than the cell's lowest H⁺ at the edge in one of them in DD-PBE0 and HISS, and in none in r²SCAN or HSE06. With no bar set, H⁻'s filled level there (at the 50 or so sites where it stood out from the valence band) was on average 27% shallower in HSE06 than a measured state that grows with H but may be OH's, and 3 to 6% deeper in HISS and DD-PBE0. Five of hydrogen's harmonic wavenumbers in crystalline ZnO and In₂O₃ were 5.3% from measured ones in r²SCAN (root mean square, with the stretches' anharmonicity taken out), which just misses our bar of 5%. HSE06's gap of amorphous InGaZnO₄ is 21% under measured ones, and DD-PBE0's and HISS's are 8 to 9% over."], "members": [{"member": "cell 1, site 108", "r²SCAN": 0.63, "HSE06": 0.45, "DD-PBE0": -0.02, "HISS": 0.12, "HSE06, relaxed": 0.4}, {"member": "cell 1, site 158", "r²SCAN": 0.87, "HSE06": 0.74, "DD-PBE0": 0.29, "HISS": 0.46, "HSE06, relaxed": 0.7}, {"member": "cell 1, site 78", "HSE06": 0.1, "DD-PBE0": -0.4, "HISS": -0.37, "HSE06, relaxed": 0.06}, {"member": "cell 1, site 95", "r²SCAN": 1.18, "HSE06": 1.01, "DD-PBE0": 0.53, "HISS": 0.69, "HSE06, relaxed": 0.96}, {"member": "cell 2, site 112", "r²SCAN": 0.48, "HSE06": 0.28, "DD-PBE0": -0.21, "HISS": -0.15, "HSE06, relaxed": 0.25}, {"member": "cell 2, site 131", "r²SCAN": 0.97, "HSE06": 0.83, "DD-PBE0": 0.38, "HISS": 0.54, "HSE06, relaxed": 0.79}, {"member": "cell 2, site 164", "r²SCAN": 0.61, "HSE06": 0.42, "DD-PBE0": -0.06, "HISS": 0.03}, {"member": "cell 2, site 75", "r²SCAN": 0.93, "HSE06": 0.76, "DD-PBE0": 0.29, "HISS": 0.42, "HSE06, relaxed": 0.73}, {"member": "cell 3, site 107", "r²SCAN": 0.78, "HSE06": 0.61, "DD-PBE0": 0.14, "HISS": 0.25, "HSE06, relaxed": 0.58}, {"member": "cell 3, site 129", "r²SCAN": 0.61, "DD-PBE0": -0.1, "HISS": -0.02, "HSE06, relaxed": 0.37}, {"member": "cell 3, site 134", "r²SCAN": 0.64, "HSE06": 0.43, "DD-PBE0": -0.05, "HISS": 0.05, "HSE06, relaxed": 0.41}, {"member": "cell 3, site 72", "r²SCAN": 0.61, "HSE06": 0.43, "DD-PBE0": -0.04, "HISS": 0.09, "HSE06, relaxed": 0.4}, {"member": "cell 4, site 108", "r²SCAN": 0.58, "DD-PBE0": -0.13, "HISS": -0.06, "HSE06, relaxed": 0.33}, {"member": "cell 4, site 112", "r²SCAN": 0.76, "HSE06": 0.58, "DD-PBE0": 0.11, "HISS": 0.21, "HSE06, relaxed": 0.55}, {"member": "cell 4, site 149", "r²SCAN": 0.65, "HSE06": 0.41, "DD-PBE0": -0.08, "HISS": -0.02}, {"member": "cell 4, site 159", "r²SCAN": 0.95, "HSE06": 0.76, "DD-PBE0": 0.29, "HISS": 0.41, "HSE06, relaxed": 0.74}, {"member": "cell 5, site 133", "r²SCAN": 1.21, "HSE06": 1.04, "DD-PBE0": 0.57, "HISS": 0.71, "HSE06, relaxed": 1.01}, {"member": "cell 5, site 136", "r²SCAN": 1.05, "HSE06": 0.89, "DD-PBE0": 0.43, "HISS": 0.58, "HSE06, relaxed": 0.86}, {"member": "cell 5, site 144", "r²SCAN": 0.65, "HSE06": 0.5, "DD-PBE0": 0.05, "HISS": 0.21, "HSE06, relaxed": 0.48}, {"member": "cell 5, site 85", "r²SCAN": 1.05, "HSE06": 0.88, "DD-PBE0": 0.43, "HISS": 0.63, "HSE06, relaxed": 0.85}, {"member": "cell 6, site 126", "r²SCAN": 0.95, "HSE06": 0.82, "DD-PBE0": 0.37, "HISS": 0.63, "HSE06, relaxed": 0.78}, {"member": "cell 6, site 131", "r²SCAN": 0.31, "HSE06": 0.15, "DD-PBE0": -0.31, "HISS": -0.12, "HSE06, relaxed": 0.12}, {"member": "cell 6, site 136", "r²SCAN": 0.64, "DD-PBE0": -0.16, "HISS": -0.11, "HSE06, relaxed": 0.33}, {"member": "cell 6, site 145", "r²SCAN": 1.07, "HSE06": 0.92, "DD-PBE0": 0.46, "HISS": 0.62, "HSE06, relaxed": 0.88}, {"member": "cell 7, site 128", "r²SCAN": 0.37, "HSE06": 0.14, "DD-PBE0": -0.35, "HISS": -0.29, "HSE06, relaxed": 0.11}, {"member": "cell 7, site 161", "r²SCAN": 0.69, "HSE06": 0.49, "DD-PBE0": 0.01, "HISS": 0.12, "HSE06, relaxed": 0.46}, {"member": "cell 7, site 170", "r²SCAN": 0.67, "HSE06": 0.51, "DD-PBE0": 0.05, "HISS": 0.17, "HSE06, relaxed": 0.49}, {"member": "cell 7, site 89", "r²SCAN": 0.96, "HSE06": 0.76, "DD-PBE0": 0.28, "HISS": 0.41, "HSE06, relaxed": 0.75}, {"member": "cell 8, site 169", "r²SCAN": 0.74, "HSE06": 0.6, "DD-PBE0": 0.15, "HISS": 0.3, "HSE06, relaxed": 0.56}, {"member": "cell 8, site 73", "r²SCAN": 0.71, "HSE06": 0.58, "DD-PBE0": 0.13, "HISS": 0.31, "HSE06, relaxed": 0.55}, {"member": "cell 8, site 82", "r²SCAN": 1.13, "HSE06": 0.96, "DD-PBE0": 0.48, "HISS": 0.56, "HSE06, relaxed": 0.93}, {"member": "cell 8, site 91", "r²SCAN": 0.51, "HSE06": 0.29, "DD-PBE0": -0.2, "HISS": -0.15, "HSE06, relaxed": 0.26}]}, {"quantity": "the formation energy at charge −1 with H⁻ alone, in eV", "methods_and_checks": ["Plane-wave PAW DFT, in periodic amorphous cells of about 72 metal atoms that a learned potential quenched and r²SCAN relaxed. r²SCAN found the structures, and the hybrids are single points there. DD-PBE0 has 1/ε∞ of exact exchange, and HISS is a double range-separated hybrid. \"HSE06, relaxed\" is no single point, but has each structure converged again in HSE06. At each charge DFT relaxed starting structures about the site, and for a full shell that stayed there a learned potential proposed more. The lowest form at the site was taken, which needn't be the lowest in the cell. Where hops were searched, it then settled, step by step, into any lower minimum that it reaches with its electrons kept, either over less than 0.2 eV or, if that minimum is no hop away, by a way no higher than its lowest hop. Values are for the settled form unless they say otherwise. H was searched throughout one sphere, of radius 3.5 Å about an O, so its forms lie at different places. At +1 it's a hydroxyl. At −1 it was searched as H⁻ on metal, and separately as a hydroxyl beside two electrons that metals trap within 4.2 Å of the H, and a level takes the lower of those in each method unless it says otherwise. That second search mostly began by drawing two metals together as the O between them made way. It had no learned potential, hops or settling, so how fast its form arises is unknown, and charge 0 wasn't started from it. A formation energy has the Fermi level at the conduction edge, counts O from ½O₂ and H from ½H₂ at rest, and has Kumagai and Oba's correction for a charge's images. A level (q/q′) is the Fermi level at which those charges tie. Levels are counted from the same method's conduction edge in the perfect cell, with its atoms at rest, so a negative one is in the gap and a positive one in the band. A site that has no such form, as one that traps nothing, has no value. From each method's conduction edge, 29 levels lay on average 0.57 eV higher in r²SCAN than in the RPA with G₀W₀'s edge, and 0.40 higher in HSE06 (19 and 14% of G₀W₀'s gap). DD-PBE0's and HISS's differed from the RPA's by 2 and 5% of it (root mean squares), though their gaps are 17% wider. In a larger sample r²SCAN's offset from the RPA was about 60% greater in Ga₂O₃ than in In-rich films, and HSE06's 35% (from seven and eight levels), so both probably understate a fall in levels with Ga. Shallow forms may ionise in a larger cell, and are commonest in films with little Ga. We found no measured thermodynamic level or formation energy of this defect in an amorphous film, so those and their trends with composition are unchecked. r²SCAN and HSE06 make H a shallow donor in crystalline ZnO, In₂O₃ and β-Ga₂O₃, as H or muonium is observed to be, while DD-PBE0 and HISS put its (+1/−1) level 0.3 eV under β-Ga₂O₃'s conduction edge. In dense amorphous InGaZnO₄ each method makes the lowest H⁺ stabler than the lowest H⁻ up to the conduction edge, in all eight cells, and in HSE06 no neutral atom was stable at any of 58 sites, as measured carriers and muons imply. A hydroxyl beside two trapped electrons, which was searched after that check, is stabler than the cell's lowest H⁺ at the edge in one of them in DD-PBE0 and HISS, and in none in r²SCAN or HSE06. With no bar set, H⁻'s filled level there (at the 50 or so sites where it stood out from the valence band) was on average 27% shallower in HSE06 than a measured state that grows with H but may be OH's, and 3 to 6% deeper in HISS and DD-PBE0. Five of hydrogen's harmonic wavenumbers in crystalline ZnO and In₂O₃ were 5.3% from measured ones in r²SCAN (root mean square, with the stretches' anharmonicity taken out), which just misses our bar of 5%. HSE06's gap of amorphous InGaZnO₄ is 21% under measured ones, and DD-PBE0's and HISS's are 8 to 9% over."], "members": [{"member": "cell 1, site 108", "note": "Its own metals are GaZn.", "r²SCAN": 0.62, "HSE06": 0.45, "DD-PBE0": -0.03, "HISS": 0.06, "HSE06, relaxed": 0.41}, {"member": "cell 1, site 158", "note": "Its own metals are Ga2.", "r²SCAN": 1.21, "HSE06": 1.15, "DD-PBE0": 0.71, "HISS": 0.93, "HSE06, relaxed": 1.11}, {"member": "cell 1, site 78", "note": "Its own metals are Ga.", "r²SCAN": 0.19, "HSE06": -0.03, "DD-PBE0": -0.56, "HISS": -0.57, "HSE06, relaxed": -0.08}, {"member": "cell 1, site 95", "note": "Its own metals are Ga2.", "r²SCAN": 1.63, "HSE06": 1.4, "DD-PBE0": 0.9, "HISS": 0.99, "HSE06, relaxed": 1.35}, {"member": "cell 2, site 112", "note": "Its own metals are Ga.", "r²SCAN": 0.55, "HSE06": 0.34, "DD-PBE0": -0.17, "HISS": -0.19, "HSE06, relaxed": 0.31}, {"member": "cell 2, site 131", "note": "Its own metals are Ga.", "r²SCAN": 1.23, "HSE06": 1.12, "DD-PBE0": 0.66, "HISS": 0.82, "HSE06, relaxed": 1.09}, {"member": "cell 2, site 164", "note": "Its own metals are GaZn.", "r²SCAN": 0.87, "HSE06": 0.68, "DD-PBE0": 0.18, "HISS": 0.24, "HSE06, relaxed": 0.65}, {"member": "cell 2, site 75", "note": "Its own metals are In2.", "r²SCAN": 1.19, "HSE06": 1.04, "DD-PBE0": 0.54, "HISS": 0.65, "HSE06, relaxed": 1.01}, {"member": "cell 3, site 107", "note": "Its own metals are Ga2.", "r²SCAN": 1.35, "HSE06": 1.22, "DD-PBE0": 0.75, "HISS": 0.91, "HSE06, relaxed": 1.19}, {"member": "cell 3, site 129", "note": "Its own metals are Ga2.", "r²SCAN": 0.58, "HSE06": 0.42, "DD-PBE0": -0.05, "HISS": 0.08, "HSE06, relaxed": 0.41}, {"member": "cell 3, site 134", "note": "Its own metals are InZn.", "r²SCAN": 1.0, "HSE06": 0.77, "DD-PBE0": 0.26, "HISS": 0.35, "HSE06, relaxed": 0.74}, {"member": "cell 3, site 72", "note": "Its own metals are Ga.", "r²SCAN": 0.89, "HSE06": 0.77, "DD-PBE0": 0.31, "HISS": 0.47, "HSE06, relaxed": 0.75}, {"member": "cell 4, site 108", "note": "Its own metals are Ga.", "r²SCAN": 0.89, "HSE06": 0.72, "DD-PBE0": 0.23, "HISS": 0.31, "HSE06, relaxed": 0.68}, {"member": "cell 4, site 112", "note": "Its own metals are GaZn.", "r²SCAN": 1.15, "HSE06": 1.01, "DD-PBE0": 0.53, "HISS": 0.66, "HSE06, relaxed": 0.98}, {"member": "cell 4, site 149", "note": "Its own metals are Ga2.", "r²SCAN": 1.14, "HSE06": 0.89, "DD-PBE0": 0.37, "HISS": 0.4, "HSE06, relaxed": 0.87}, {"member": "cell 4, site 159", "note": "Its own metals are In.", "r²SCAN": 1.21, "HSE06": 0.97, "DD-PBE0": 0.46, "HISS": 0.53, "HSE06, relaxed": 0.93}, {"member": "cell 5, site 133", "note": "Its own metals are GaZn.", "r²SCAN": 1.33, "HSE06": 1.16, "DD-PBE0": 0.67, "HISS": 0.78, "HSE06, relaxed": 1.13}, {"member": "cell 5, site 136", "note": "Its own metals are Ga2.", "r²SCAN": 1.51, "HSE06": 1.37, "DD-PBE0": 0.91, "HISS": 1.09, "HSE06, relaxed": 1.34}, {"member": "cell 5, site 144", "note": "Its own metals are Zn2.", "r²SCAN": 0.94, "HSE06": 0.86, "DD-PBE0": 0.4, "HISS": 0.59, "HSE06, relaxed": 0.83}, {"member": "cell 5, site 85", "note": "Its own metals are InGa.", "r²SCAN": 1.22, "HSE06": 1.02, "DD-PBE0": 0.54, "HISS": 0.72, "HSE06, relaxed": 0.99}, {"member": "cell 6, site 126", "note": "Its own metals are In.", "r²SCAN": 1.69, "HSE06": 1.63, "DD-PBE0": 1.19, "HISS": 1.53, "HSE06, relaxed": 1.59}, {"member": "cell 6, site 131", "note": "Its own metals are InGa2.", "r²SCAN": 0.54, "HSE06": 0.43, "DD-PBE0": -0.04, "HISS": 0.16}, {"member": "cell 6, site 136", "note": "Its own metals are InZn.", "r²SCAN": 0.98, "HSE06": 0.77, "DD-PBE0": 0.24, "HISS": 0.25, "HSE06, relaxed": 0.74}, {"member": "cell 6, site 145", "note": "Its own metals are GaZn.", "r²SCAN": 1.21, "HSE06": 1.15, "DD-PBE0": 0.7, "HISS": 0.92, "HSE06, relaxed": 1.11}, {"member": "cell 7, site 128", "note": "Its own metals are GaZn.", "r²SCAN": 0.35, "HSE06": 0.09, "DD-PBE0": -0.45, "HISS": -0.48, "HSE06, relaxed": 0.05}, {"member": "cell 7, site 161", "note": "Its own metals are InGa.", "r²SCAN": 1.04, "HSE06": 0.84, "HISS": 0.49, "HSE06, relaxed": 0.8}, {"member": "cell 7, site 170", "note": "Its own metals are GaZn.", "r²SCAN": 0.51, "HSE06": 0.34, "DD-PBE0": -0.16, "HISS": -0.13, "HSE06, relaxed": 0.31}, {"member": "cell 7, site 89", "note": "Its own metals are Ga2.", "r²SCAN": 1.44, "HSE06": 1.26, "DD-PBE0": 0.79, "HISS": 0.92, "HSE06, relaxed": 1.24}, {"member": "cell 8, site 169", "note": "Its own metals are Ga2.", "r²SCAN": 1.02, "HSE06": 0.97, "DD-PBE0": 0.55, "HISS": 0.78, "HSE06, relaxed": 0.94}, {"member": "cell 8, site 73", "note": "Its own metals are Ga.", "r²SCAN": 0.5, "HSE06": 0.44, "DD-PBE0": -0.01, "HISS": 0.17, "HSE06, relaxed": 0.42}, {"member": "cell 8, site 82", "note": "Its own metals are GaZn.", "r²SCAN": 1.63, "HSE06": 1.47, "DD-PBE0": 0.98, "HISS": 1.09, "HSE06, relaxed": 1.45}, {"member": "cell 8, site 91", "note": "Its own metals are In2.", "r²SCAN": 0.64, "HSE06": 0.41, "DD-PBE0": -0.11, "HISS": -0.12, "HSE06, relaxed": 0.4}]}, {"quantity": "the energy at charge −1 of the hydroxyl beside trapped electrons, over H⁻'s, in eV", "methods_and_checks": ["Plane-wave PAW DFT, in periodic amorphous cells of about 72 metal atoms that a learned potential quenched and r²SCAN relaxed. r²SCAN found the structures, and the hybrids are single points there. DD-PBE0 has 1/ε∞ of exact exchange, and HISS is a double range-separated hybrid. \"HSE06, relaxed\" is no single point, but has each structure converged again in HSE06. At each charge DFT relaxed starting structures about the site, and for a full shell that stayed there a learned potential proposed more. The lowest form at the site was taken, which needn't be the lowest in the cell. Where hops were searched, it then settled, step by step, into any lower minimum that it reaches with its electrons kept, either over less than 0.2 eV or, if that minimum is no hop away, by a way no higher than its lowest hop. Values are for the settled form unless they say otherwise. H was searched throughout one sphere, of radius 3.5 Å about an O, so its forms lie at different places. At +1 it's a hydroxyl. At −1 it was searched as H⁻ on metal, and separately as a hydroxyl beside two electrons that metals trap within 4.2 Å of the H, and a level takes the lower of those in each method unless it says otherwise. That second search mostly began by drawing two metals together as the O between them made way. It had no learned potential, hops or settling, so how fast its form arises is unknown, and charge 0 wasn't started from it. A formation energy has the Fermi level at the conduction edge, counts O from ½O₂ and H from ½H₂ at rest, and has Kumagai and Oba's correction for a charge's images. A level (q/q′) is the Fermi level at which those charges tie. Levels are counted from the same method's conduction edge in the perfect cell, with its atoms at rest, so a negative one is in the gap and a positive one in the band. A site that has no such form, as one that traps nothing, has no value. From each method's conduction edge, 29 levels lay on average 0.57 eV higher in r²SCAN than in the RPA with G₀W₀'s edge, and 0.40 higher in HSE06 (19 and 14% of G₀W₀'s gap). DD-PBE0's and HISS's differed from the RPA's by 2 and 5% of it (root mean squares), though their gaps are 17% wider. In a larger sample r²SCAN's offset from the RPA was about 60% greater in Ga₂O₃ than in In-rich films, and HSE06's 35% (from seven and eight levels), so both probably understate a fall in levels with Ga. Shallow forms may ionise in a larger cell, and are commonest in films with little Ga. We found no measured thermodynamic level or formation energy of this defect in an amorphous film, so those and their trends with composition are unchecked. r²SCAN and HSE06 make H a shallow donor in crystalline ZnO, In₂O₃ and β-Ga₂O₃, as H or muonium is observed to be, while DD-PBE0 and HISS put its (+1/−1) level 0.3 eV under β-Ga₂O₃'s conduction edge. In dense amorphous InGaZnO₄ each method makes the lowest H⁺ stabler than the lowest H⁻ up to the conduction edge, in all eight cells, and in HSE06 no neutral atom was stable at any of 58 sites, as measured carriers and muons imply. A hydroxyl beside two trapped electrons, which was searched after that check, is stabler than the cell's lowest H⁺ at the edge in one of them in DD-PBE0 and HISS, and in none in r²SCAN or HSE06. With no bar set, H⁻'s filled level there (at the 50 or so sites where it stood out from the valence band) was on average 27% shallower in HSE06 than a measured state that grows with H but may be OH's, and 3 to 6% deeper in HISS and DD-PBE0. Five of hydrogen's harmonic wavenumbers in crystalline ZnO and In₂O₃ were 5.3% from measured ones in r²SCAN (root mean square, with the stretches' anharmonicity taken out), which just misses our bar of 5%. HSE06's gap of amorphous InGaZnO₄ is 21% under measured ones, and DD-PBE0's and HISS's are 8 to 9% over."], "members": [{"member": "cell 1, site 108", "r²SCAN": -0.28, "HSE06": -0.44, "DD-PBE0": -0.41, "HISS": -0.29, "HSE06, relaxed": -0.44}, {"member": "cell 1, site 158", "r²SCAN": -0.75, "HSE06": -0.94, "DD-PBE0": -0.93, "HISS": -0.92, "HSE06, relaxed": -0.95}, {"member": "cell 1, site 78", "r²SCAN": 0.34, "HSE06": 0.28, "DD-PBE0": 0.38, "HISS": 0.62, "HSE06, relaxed": 0.28}, {"member": "cell 1, site 95", "note": "Its trapped form is shallow in r²SCAN.", "r²SCAN": -1.18, "HSE06": -1.24, "DD-PBE0": -1.21, "HISS": -1.1, "HSE06, relaxed": -1.26}, {"member": "cell 2, site 112", "r²SCAN": 0.33, "HSE06": 0.29, "DD-PBE0": 0.34, "HISS": 0.5, "HSE06, relaxed": 0.29}, {"member": "cell 2, site 131", "r²SCAN": -0.44, "HSE06": -0.59, "DD-PBE0": -0.59, "HISS": -0.52, "HSE06, relaxed": -0.59}, {"member": "cell 2, site 164", "r²SCAN": -0.06, "HSE06": -0.1, "DD-PBE0": -0.03, "HISS": 0.15, "HSE06, relaxed": -0.1}, {"member": "cell 2, site 75", "r²SCAN": -0.49, "HSE06": -0.62, "DD-PBE0": -0.58, "HISS": -0.45, "HSE06, relaxed": -0.63}, {"member": "cell 3, site 107", "r²SCAN": 0.01, "HSE06": -0.07, "DD-PBE0": -0.04, "HISS": 0.07, "HSE06, relaxed": -0.06}, {"member": "cell 3, site 129", "r²SCAN": -0.21, "HSE06": -0.27, "DD-PBE0": -0.22, "HISS": -0.04, "HSE06, relaxed": -0.28}, {"member": "cell 3, site 134", "note": "Its trapped form is shallow in r²SCAN.", "r²SCAN": -0.28, "HSE06": -0.35, "DD-PBE0": -0.3, "HISS": -0.16}, {"member": "cell 3, site 72", "r²SCAN": -0.24, "HSE06": -0.24, "DD-PBE0": -0.19, "HISS": -0.08, "HSE06, relaxed": -0.24}, {"member": "cell 4, site 108", "r²SCAN": 0.09, "HSE06": -0.09, "DD-PBE0": -0.09, "HISS": -0.07, "HSE06, relaxed": -0.1}, {"member": "cell 4, site 112", "r²SCAN": -1.08, "HSE06": -1.28, "DD-PBE0": -1.28, "HISS": -1.29, "HSE06, relaxed": -1.28}, {"member": "cell 4, site 149", "note": "Its trapped form is shallow in r²SCAN.", "r²SCAN": 0.15, "HSE06": 0.13, "DD-PBE0": 0.21, "HISS": 0.43, "HSE06, relaxed": 0.12}, {"member": "cell 4, site 159", "note": "Its trapped form is shallow in r²SCAN.", "r²SCAN": -0.33, "HSE06": -0.29, "DD-PBE0": -0.19, "HISS": 0.1, "HSE06, relaxed": -0.3}, {"member": "cell 5, site 133", "r²SCAN": -0.58, "HSE06": -0.69, "DD-PBE0": -0.65, "HISS": -0.55, "HSE06, relaxed": -0.69}, {"member": "cell 5, site 136", "r²SCAN": -1.13, "HSE06": -1.31, "DD-PBE0": -1.35, "HISS": -1.41, "HSE06, relaxed": -1.31}, {"member": "cell 5, site 144", "r²SCAN": -0.44, "HSE06": -0.54, "DD-PBE0": -0.52, "HISS": -0.45, "HSE06, relaxed": -0.54}, {"member": "cell 5, site 85", "r²SCAN": -0.8, "HSE06": -0.92, "DD-PBE0": -0.92, "HISS": -0.88, "HSE06, relaxed": -0.92}, {"member": "cell 6, site 126", "r²SCAN": -1.02, "HSE06": -1.14, "DD-PBE0": -1.13, "HISS": -1.22}, {"member": "cell 6, site 131", "r²SCAN": -0.72, "HSE06": -0.9, "DD-PBE0": -0.94, "HISS": -1.02, "HSE06, relaxed": -0.9}, {"member": "cell 6, site 136", "r²SCAN": -0.42, "HSE06": -0.38, "DD-PBE0": -0.27, "HISS": 0.04}, {"member": "cell 6, site 145", "r²SCAN": -1.21, "HSE06": -1.33, "DD-PBE0": -1.32, "HISS": -1.21, "HSE06, relaxed": -1.33}, {"member": "cell 7, site 128", "r²SCAN": 0.34, "DD-PBE0": 0.38, "HISS": 0.54}, {"member": "cell 7, site 161", "note": "Its trapped form is shallow in r²SCAN.", "r²SCAN": -0.14, "HSE06": -0.15, "DD-PBE0": -0.13, "HISS": -0.1, "HSE06, relaxed": -0.16}, {"member": "cell 7, site 170", "r²SCAN": 0.41, "HSE06": 0.34, "DD-PBE0": 0.35, "HISS": 0.46, "HSE06, relaxed": 0.33}, {"member": "cell 7, site 89", "r²SCAN": -0.67, "HSE06": -0.65, "DD-PBE0": -0.58, "HISS": -0.42, "HSE06, relaxed": -0.66}, {"member": "cell 8, site 169", "r²SCAN": 0.5, "HSE06": 0.27, "DD-PBE0": 0.23, "HISS": 0.16, "HSE06, relaxed": 0.28}, {"member": "cell 8, site 73", "r²SCAN": 0.66, "HSE06": 0.45, "DD-PBE0": 0.43, "HISS": 0.41, "HSE06, relaxed": 0.45}, {"member": "cell 8, site 82", "r²SCAN": -0.72, "HSE06": -0.84, "DD-PBE0": -0.84, "HISS": -0.81, "HSE06, relaxed": -0.83}, {"member": "cell 8, site 91", "r²SCAN": 0.12, "HSE06": 0.11, "DD-PBE0": 0.16, "HISS": 0.28, "HSE06, relaxed": 0.1}]}, {"quantity": "the barrier of the lowest hop found at charge +1 (the proton moves to another O), in eV"}, {"quantity": "the barrier of the lowest hop found at charge −1 (from H on metal to a hydroxyl), in eV"}, {"quantity": "the barrier of the lowest hop found at charge −1 (H moves among the metals), in eV"}]}